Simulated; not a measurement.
{"reaction": "AlCl2(OSiH3) → AlCl(OSiH3) + Cl", "what": "Loss of Cl from dichloro(siloxo)aluminium as a radical, in the gas", "ligands": {"OSiH3": "siloxo"}, "about": "Each species is calculated as one uncharged molecule in vacuum, in its lowest form found, whatever its form in a real solid, liquid or vapour. Molecules are chosen to fill series, and some have never been made.", "series": ["Loss of Cl from MCl2(OSiH3) as a radical, in the gas", "Loss of Cl from AlCl2Z as a radical, in the gas"], "method": {"program": "The DFT code, in Gaussian basis sets, with all electrons and scalar relativity (X2C).", "structures": "Shapes, conformers and spins were searched with the learned potential OrbMol-v2. The lowest few of each spin were then relaxed in PBE0-D3(BJ), which also gave the harmonic vibrations. That used x2c-TZVPPall on C and H, and the energies' basis on other atoms.", "energies": "Single points on those structures, each with a search for lower electronic states, in x2c-TZVPPall (quadruple zeta from K on) with added diffuse functions, and with no counterpoise correction. Open shells are unrestricted, and so is a singlet where that lowers it. Each species has the spin that is lowest in ωB97M-V, which is the main method. ωB97M(2) is a double hybrid.", "CCSD(T)": "On restricted Hartree–Fock orbitals, in x2c-TZVPPall, plus MP2's change on going to x2c-QZVPPall with added diffuse functions. Hf to Hg instead have cc-pwCVTZ-PP and cc-pwCVQZ-PP, with core potentials. The valence is correlated, with any shells just under it, and the rest is frozen. It isn't extrapolated to a complete basis.", "thermal_terms": "An ideal gas at 1 bar, of rigid rotors with PBE0-D3(BJ)'s unscaled harmonic vibrations. The entropy of modes under about 100 cm⁻¹ is damped by Grimme's formula. Only one conformer counts, so entropies and free energies of floppy molecules are rough. All the methods share these terms, and the spin–orbit shift.", "charges_and_bond_orders": "Intrinsic charges and spin populations come from the DFT code's own form of intrinsic atomic orbitals, and bond orders are Wiberg–Mayer indices in similar orbitals.", "spin_orbit_coupling": "Only degenerate radicals' first-order lowering is counted, from their PBE0 orbitals, or for a free atom from the DFT code's built-in PBE atom."}, "check_against_measurements": "This reaction counts as unchecked, as the check had too few cases like it. On 36 measured main-group bond enthalpies (nearly all to H, halogens or alkyls, and none of them to Ga or In), ωB97M-V is off by a mean of 10 kJ/mol (3.1%), and passes the marks that were set beforehand.", "check_of_the_search": "Of 139 random reactions that were searched again, with 2.5 times the effort and other random starts, 0 of 263 species and 2 of 32 saddles came out over 4 kJ/mol lower. The largest fall in a barrier was 41 kJ/mol (13%). The reaction enthalpies moved by a mean of 0.1 kJ/mol (0.04%). That leaves out 1 whose repeat hadn't ended.", "products_less_reactants": {"enthalpy_at_298_K_kJ_per_mol": {"ωB97M-V": 495.5, "PBE0-D3(BJ)": 474.7, "r²SCAN-D4": 479.3, "ωB97M(2)": 484.3, "CCSD(T)": 485.4}, "agreement": "The 5 values agree on its sign. They span 21 kJ/mol, or 4% of ωB97M-V's.", "its_parts_kJ_per_mol": {"ωB97M-V electronic energy": 502.5, "spin–orbit shift": -3.7, "PBE0-D3(BJ) zero-point energy": -6.1, "heating to 298 K": 2.7}, "PBE0-D3(BJ)_entropy_at_298_K_J_per_mol_K": 139, "ωB97M-V_Gibbs_energy_at_1_bar_kJ_per_mol": {"298 K": 454, "500 K": 425, "700 K": 397}, "D3(BJ)_dispersion's_part_of_PBE0's_value_kJ_per_mol": 4.3}, "the_broken_bond_in_PBE0-D3(BJ)": {"ligand": "Cl", "distances_Å": {"Al–Cl": 2.073}, "bond_order": 0.96, "relaxed_force_constant_N_per_m": 277, "ligand's_intrinsic_charge_e": -0.36, "ligand's_Bader_charge_e": -0.81, "electronic_energy_to_part_the_unrelaxed_fragments_kJ_per_mol": 482, "their_relaxation_afterwards_kJ_per_mol": {"the rest": -2, "the ligand": 0}}, "ceilings_on_the_rate": {"method": "A rough ceiling, as no path was searched: the equilibrium constant, times the rate at which the two products would rejoin if every collision of hard spheres 5 Å across did so, and at most kT/h. A barrier to rejoining, a change of spin or the need to line up makes the real rate lower, perhaps by powers of ten. It's the forward rate alone, in the high-pressure limit, so a small molecule at a reactor's pressure can be far slower, and a surface far faster. The rates aren't checked against measurements, and an error of 10 kJ/mol changes one 8-fold at 300 °C. The methods share their entropies, whose error can be tenfold too, and isn't in the spread.", "200 °C": {"log10_of_the_rate_per_s": {"ωB97M-V": -37.5, "PBE0-D3(BJ)": -35.2, "r²SCAN-D4": -35.7, "ωB97M(2)": -36.3, "CCSD(T)": -36.4}, "spread_across_methods_in_powers_of_ten": 2.3, "in_ωB97M-V": {"set_by": "the products' parting", "ΔH_kJ_per_mol": 496, "log10_of_the_prefactor_of_exp(−ΔH/RT)_per_s": 17.2}}, "300 °C": {"log10_of_the_rate_per_s": {"ωB97M-V": -28.0, "PBE0-D3(BJ)": -26.1, "r²SCAN-D4": -26.5, "ωB97M(2)": -27.0, "CCSD(T)": -27.1}, "spread_across_methods_in_powers_of_ten": 1.9, "in_ωB97M-V": {"set_by": "the products' parting", "ΔH_kJ_per_mol": 496, "log10_of_the_prefactor_of_exp(−ΔH/RT)_per_s": 17.2}}, "400 °C": {"log10_of_the_rate_per_s": {"ωB97M-V": -21.3, "PBE0-D3(BJ)": -19.7, "r²SCAN-D4": -20.1, "ωB97M(2)": -20.4, "CCSD(T)": -20.5}, "spread_across_methods_in_powers_of_ten": 1.6, "in_ωB97M-V": {"set_by": "the products' parting", "ΔH_kJ_per_mol": 496, "log10_of_the_prefactor_of_exp(−ΔH/RT)_per_s": 17.1}}}, "species": [{"species": "AlCl2(OSiH3)", "name": "dichloro(siloxo)aluminium", "formula": "H3AlCl2OSi", "spin": "singlet", "starts_relaxed": {"by the learned potential": 24, "by DFT, until clearly higher": 5}, "in_PBE0-D3(BJ)": {"bonds_to_the_centre": [{"ligand": "Cl", "count": 2, "distances_Å": {"Al–Cl": 2.071}, "bond_order": 0.96, "relaxed_force_constant_N_per_m": 278, "ligand's_intrinsic_charge_e": -0.36}, {"ligand": "OSiH3", "count": 1, "distances_Å": {"Al–O": 1.659}, "bond_order": 0.78, "relaxed_force_constant_N_per_m": 460, "ligand's_intrinsic_charge_e": -0.49}], "angles_degrees": {"Cl–Al–Cl": [119], "Cl–Al–O": [120, 121]}, "centre's_charge_e": {"intrinsic": 1.21, "Bader": 2.46}, "dipole_moment_D": 0.92, "highest_filled_level_eV": -9.02, "orbital_gap_eV": 7.67, "zero_point_energy_kJ_per_mol": 86.6, "entropy_at_298_K_J_per_mol_K": 388, "strongest_harmonic_infrared_bands_[cm⁻¹,km/mol]": [[620, 183], [955, 133], [979, 359], [1154, 562], [2224, 341]], "atoms_Å": "Al 0.000 0.000 0.000; Cl -1.020 -1.794 0.167; Cl -1.009 1.685 -0.663; Si 3.155 0.504 0.692; O 1.609 0.080 0.394; H 3.501 0.147 2.090; H 4.052 -0.223 -0.241; H 3.333 1.966 0.501"}}, {"species": "AlCl(OSiH3)", "name": "chloro(siloxo)aluminium", "formula": "H3AlClOSi", "spin": "doublet", "⟨S²⟩_in_ωB97M-V": 0.751, "starts_relaxed": {"by the learned potential": 32, "by DFT, until clearly higher": 5}, "in_PBE0-D3(BJ)": {"bonds_to_the_centre": [{"ligand": "Cl", "count": 1, "distances_Å": {"Al–Cl": 2.109}, "bond_order": 0.99, "relaxed_force_constant_N_per_m": 230, "ligand's_intrinsic_charge_e": -0.37}, {"ligand": "OSiH3", "count": 1, "distances_Å": {"Al–O": 1.674}, "bond_order": 0.82, "relaxed_force_constant_N_per_m": 452, "ligand's_intrinsic_charge_e": -0.51}], "angles_degrees": {"Cl–Al–O": [120]}, "centre's_charge_e": {"intrinsic": 0.88, "Bader": 1.69}, "centre's_intrinsic_spin_population": 0.85, "dipole_moment_D": 1.37, "highest_filled_level_eV": -6.51, "orbital_gap_eV": 3.46, "zero_point_energy_kJ_per_mol": 80.6, "entropy_at_298_K_J_per_mol_K": 362, "strongest_harmonic_infrared_bands_[cm⁻¹,km/mol]": [[725, 101], [955, 130], [978, 386], [1127, 527], [2219, 354]], "atoms_Å": "Al 0.000 0.000 0.000; Cl -0.229 -1.026 1.828; Si 3.012 0.015 -1.350; O 1.501 0.055 -0.739; H 3.648 1.348 -1.194; H 3.828 -1.000 -0.636; H 2.960 -0.332 -2.793"}}, {"species": "Cl", "name": "chlorine atom", "formula": "Cl", "smiles": "[Cl]", "spin": "doublet", "⟨S²⟩_in_ωB97M-V": 0.752}], "run_times": ["search over shapes, conformers and spins, with the learned potential OrbMol-v2, 2 runs (7 to 8 atoms): 37 to 38 s each on 4 vCPUs (AMD EPYC).", "PBE0-D3(BJ) relaxations and vibrations, in the DFT code, 3 runs (1 to 8 atoms): 5 to 247 s each on 4 vCPUs (AMD EPYC, Intel Xeon).", "single points in four functionals, with PBE0's charges and bond orders, in the DFT code, 3 runs (1 to 8 atoms): 7 to 56 s each on 4 vCPUs (AMD EPYC, Intel Xeon).", "CCSD(T) in a triple-zeta basis, and MP2 in a quadruple-zeta one, in the DFT code, 2 runs (7 to 8 atoms): 40 to 45 s each on 8 vCPUs (AMD EPYC, Intel Xeon).", "CCSD(T) in a triple-zeta basis, and MP2 in a quadruple-zeta one, in the DFT code (1 atoms): 4 s on 4 vCPUs (AMD EPYC).", "PBE0-D3(BJ) single points of the two unrelaxed fragments, in the DFT code (7 atoms): 6 s on 4 vCPUs (AMD EPYC)."]}